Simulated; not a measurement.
{"series": "The resistance of grain boundaries in Cu (fcc): twist on (111)", "what_changes": "the twist angle. A member keeps its usual name, which may be another description of the same boundary.", "about": "These values are gathered from the members' own records, and the series may have further members that aren't given here. A pair of members is compared in the methods that have both. The methods disagree on it if two put it in opposite orders, each by more than any stated margin, and it's otherwise too close to tell if one is within that margin. Signs are counted likewise. A percentage is null where the mean size is within the margin. Agreement between methods doesn't show that they're right.", "quantities": [{"quantity": "the specific resistance at 300 K, in fΩ m²", "methods_and_checks": ["Landauer transmission from plane-wave DFT, in r²SCAN, PBEsol and LAK (the meta-GGA of Lebeda, Aschebrock and Kümmel), across one flat, ordered boundary that r²SCAN relaxed from potentials' proposals. The resistance leaves out the perfect crystals' ballistic one. This method missed its lab check. As a share of what measured polycrystals show for each boundary crossed, which is itself uncertain by up to twofold, the median resistance of clean coincidence boundaries was about 90% in Al, 20% in Cu and 20% in Ni. Against less certain measurements it was about 50% in Au and 80% in Mo. Aluminium's coherent twin resisted 9 times as much as in its one measurement, in each of two programs. Earlier studies by this method missed too, as real boundaries in bulk metals resisted more than the calculated ones."], "members": [{"member": "Σ21 (111) twist boundary, at 21.8°", "r²SCAN": 0.101, "PBEsol": 0.103, "LAK": 0.102}, {"member": "Σ13 (111) twist boundary, at 27.8°", "r²SCAN": 0.115, "PBEsol": 0.117, "LAK": 0.117}, {"member": "Σ39 (111) twist boundary, at 32.2°", "r²SCAN": 0.115, "PBEsol": 0.117, "LAK": 0.116}, {"member": "Σ7 (111) twist boundary, at 38.2°", "r²SCAN": 0.103, "PBEsol": 0.105, "LAK": 0.103}, {"member": "Σ3 (111)[1-10] symmetric tilt boundary, at 60°", "r²SCAN": 0.0266, "PBEsol": 0.0287, "LAK": 0.0271}], "agreement": {"margin": 0.005, "all methods": {"on_each_member's_sign": {"agree": 5, "disagree": 0}, "on_each_pair's_order": {"agree": 8, "disagree": 0, "too_close_to_tell": 2}}, "PBEsol against r²SCAN": {"on_each_member's_sign": {"agree": 5, "disagree": 0}, "on_each_pair's_order": {"agree": 8, "disagree": 0, "too_close_to_tell": 2}, "mean_difference": 0.00202, "mean_absolute_difference_as_percent_of_the_mean_size": 2.2, "mean_absolute_difference_in_changes_between_members_as_percent_of_their_mean_size": 0.1}, "LAK against r²SCAN": {"on_each_member's_sign": {"agree": 5, "disagree": 0}, "on_each_pair's_order": {"agree": 8, "disagree": 0, "too_close_to_tell": 2}, "mean_difference": 0.0009, "mean_absolute_difference_as_percent_of_the_mean_size": 1.0, "mean_absolute_difference_in_changes_between_members_as_percent_of_their_mean_size": 2.4}}}]}